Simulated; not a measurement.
{"series": "Knocking F, kicked with any ligands of its own, off bare Si(100), with buckled dimers (p(2×2)), along the normal, after a modification (4 in the cell, or 3.4 per nm²)", "what_changes": "the modifier, and with it the site", "about": "These values are gathered from the members' own records, and the series may have further members that aren't given here. A pair of members is compared in the methods that have both. The methods disagree on it if two put it in opposite orders, each by more than any stated margin, and it's otherwise too close to tell if one is within that margin. Signs are counted likewise. A percentage is null where the mean size is within the margin. Agreement between methods doesn't show that they're right.", "quantities": [{"quantity": "the least kick that takes it off, in eV", "methods_and_checks": ["Molecular dynamics in r²SCAN in VASP, on few k-points, with each threshold found to within 3%. Where surfaces are compared, each has one site, chosen for its few bonds to the host, and beside a foreign atom if any is. It needn't be the easiest site. A group's atoms all get the same velocity, and the threshold for a recoil of just one of them could be quite different. A sample was searched again in other functionals. Three thresholds in r²SCAN were checked against electron-beam damage. A threshold's largest part is the energy to free an atom, which was checked by 24 elements' cohesive energies, without zero-point or spin–orbit terms. In r²SCAN those are a mean of 0.36 eV (6%) off, and the differences between elements 0.51 eV (25%), of which 94% have the right sign. The three thresholds meet the marks that were set beforehand, but those differences miss theirs, of 20%, so a comparison between elemental solids is rough."], "members": [{"member": "added F: F from atom 72, with 1 bond to Si", "r²SCAN": 6.74}, {"member": "added HF: F from atom 73, with 1 bond to Si", "r²SCAN": 6.7}]}, {"quantity": "the frozen removal energy, in eV", "methods_and_checks": ["In VASP, on few k-points. The energy to take the kicked atoms far away with every atom frozen, theirs and the slab's, as single points on the r²SCAN structure. The slab and the free atoms are each neutral, and each the lowest that a few starting spins led to. The other methods start from r²SCAN's electronic states, and only rVV10 has long-range dispersion. Nothing relaxes, so it's more than a desorption energy. It can't be measured."], "members": [{"member": "added F: F from atom 72, with 1 bond to Si", "r²SCAN": 5.75, "r²SCAN+rVV10": 5.78, "PBEsol": 6.11, "RPBE": 5.52, "HSE06": 5.65}, {"member": "added HF: F from atom 73, with 1 bond to Si", "r²SCAN": 5.8, "r²SCAN+rVV10": 5.84, "PBEsol": 6.17, "RPBE": 5.58, "HSE06": 5.7}], "agreement": {"margin": 0.1, "all methods": {"on_each_member's_sign": {"agree": 2, "disagree": 0}, "on_each_pair's_order": {"agree": 0, "disagree": 0, "too_close_to_tell": 1}}, "r²SCAN+rVV10 against r²SCAN": {"on_each_member's_sign": {"agree": 2, "disagree": 0}, "on_each_pair's_order": {"agree": 0, "disagree": 0, "too_close_to_tell": 1}, "mean_difference": 0.035, "mean_absolute_difference_as_percent_of_the_mean_size": 0.6, "mean_absolute_difference_in_changes_between_members_as_percent_of_their_mean_size": null}, "PBEsol against r²SCAN": {"on_each_member's_sign": {"agree": 2, "disagree": 0}, "on_each_pair's_order": {"agree": 0, "disagree": 0, "too_close_to_tell": 1}, "mean_difference": 0.365, "mean_absolute_difference_as_percent_of_the_mean_size": 6.3, "mean_absolute_difference_in_changes_between_members_as_percent_of_their_mean_size": null}, "RPBE against r²SCAN": {"on_each_member's_sign": {"agree": 2, "disagree": 0}, "on_each_pair's_order": {"agree": 0, "disagree": 0, "too_close_to_tell": 1}, "mean_difference": -0.225, "mean_absolute_difference_as_percent_of_the_mean_size": 3.9, "mean_absolute_difference_in_changes_between_members_as_percent_of_their_mean_size": null}, "HSE06 against r²SCAN": {"on_each_member's_sign": {"agree": 2, "disagree": 0}, "on_each_pair's_order": {"agree": 0, "disagree": 0, "too_close_to_tell": 1}, "mean_difference": -0.1, "mean_absolute_difference_as_percent_of_the_mean_size": 1.7, "mean_absolute_difference_in_changes_between_members_as_percent_of_their_mean_size": null}}}]}